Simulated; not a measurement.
{"formula": "Sr2CoOsO6", "space_group": "P-1", "property": "relaxed structure and formation energy", "method": {"name": "r²SCAN+U (U = 2.3 eV on Co)", "program": "dft", "known_error": "On oxides and halides with a U in our tests, it missed measured formation enthalpies by 0.03 eV per atom and volumes by 1% on average. Its competing phases and elements may have used any of our builds. Put on one zero, their energies agreed within 0.13 meV per atom in nine of ten, but about one magnetic run in fifty ended in another state."}, "notes": ["A learned potential took the relaxation's first steps, and DFT finished it. No distortion of lower symmetry was looked for, except any that an order of spins or orbitals brings, so the crystal may be unstable against one.", "The values with spin–orbit coupling rest on a further run, with no atom moved and the spins started along c. All the others leave it out.", "The hull is built from a list of measured and predicted phases of these elements, in the same method. Most of those were relaxed by a learned potential and then loosely by DFT, which in a few left the potential's cell as it was.", "The energies of the metals with a U, and of O₂, F₂ and Cl₂, each have a shift that is fitted to measured formation enthalpies.", "A label such as O1 counts that element's sites, in the structure's order.", "The formation energy is relative to fcc Sr (ferromagnetic in r²SCAN, unlike the real metal; the moments lower that metal by about 8 meV per Sr atom), Co's fitted energy, hcp Os and O₂'s fitted energy.", "Its two gaps alone don't show whether spin–orbit coupling has inverted the bands.", "The magnetic orders were compared without spin–orbit coupling, which is strong on Os, and can change which is lowest.", "r²SCAN+U can choose the wrong magnetic order, or give one to a crystal that really has none.", "With a U, an order of the d orbitals can distort a crystal far more than it really does."], "caution": "Some of these results are doubtful; see the notes after them.", "structure": {"cell": {"a": 5.495, "b": 5.542, "c": 5.587, "alpha": 119.35, "beta": 119.03, "gamma": 90.2}, "sites": [["Sr", "2i", 0.2507, 0.7473, 0.5005], ["Co", "1a", 0, 0, 0], ["Os", "1e", 0.5, 0.5, 0], ["O", "2i", 0.2122, 0.2865, 0.9806], ["O", "2i", 0.2539, 0.2875, 0.5179], ["O", "2i", 0.314, 0.7949, 0.038]], "relaxed_in": "r²SCAN+U (U = 2.3 eV on Co)", "before_relaxation": {"source": "a calculated one from the Materials Project", "space_group": "I4/m", "cell": {"a": 5.558, "c": 8.179}, "sites": [["Sr", "4d", 0, 0.5, 0.25], ["Co", "2a", 0, 0, 0], ["Os", "2b", 0, 0, 0.5], ["O", "4e", 0, 0, 0.2624], ["O", "8h", 0.223, 0.2886, 0]]}}, "values": {"formation_energy_eV_per_atom": -2.177, "energy_above_hull_meV_per_atom": 0, "band_gap_eV": 0.0, "states_at_fermi_level_per_eV_per_atom": 0.15, "unenhanced_sommerfeld_coefficient_mJ_per_K2_per_mol_of_atoms": 0.36, "density_g_per_cm3": 7.03, "volume_Å3_per_atom": 12.3, "magnetic_order": "antiferromagnetic", "kind_of_order_is_decided_in_this_method": true, "net_moment_μB_per_formula_unit": 0.0, "formation_energy_with_spin_orbit_eV_per_atom": -2.182, "band_gap_with_spin_orbit_eV": 0.06, "dimensions_of_bonding": 3, "is_polar": false, "nearest_neighbours_Å": {"Os–O": 1.9, "Co–O": 2.04, "Sr–O": 2.52}, "neighbours": {"Sr": "12 O at 2.52 to 3.12 Å [distorted SrO₁₂ cuboctahedron]", "Co": "6 O (2 at 2.04, 2 at 2.05 and 2 at 2.10 Å) [CoO₆ octahedron]", "Os": "6 O (2 at 1.90, 2 at 1.91 and 2 at 1.95 Å) [OsO₆ octahedron]", "O1": "1 Os at 1.90 Å, 1 Co at 2.04 Å (Os–O–Co 162°) and 4 Sr at 2.57 to 3.06 Å", "O2": "1 Os at 1.95 Å, 1 Co at 2.10 Å (Os–O–Co 171°) and 4 Sr at 2.60 to 2.95 Å", "O3": "1 Os at 1.91 Å, 1 Co at 2.05 Å (Os–O–Co 162°) and 4 Sr at 2.52 to 3.12 Å"}, "shortest_distances_of_other_pairs_Å": {"Sr–Os": 3.4, "Sr–Co": 3.4, "Sr–Sr": 3.88, "Co–Os": 3.9}, "lowest_mixture_of_other_formulas": [{"formula": "Sr2OsO5", "space_group": "C2/m", "share_of_atoms": 0.8, "formation_energy_eV_per_atom": -2.374, "structure_is_from": "our own calculations"}, {"formula": "CoO", "space_group": "P6_3mc", "share_of_atoms": 0.2, "formation_energy_eV_per_atom": -1.233, "structure_is_from": "the Materials Project"}], "energy_above_that_mixture_meV_per_atom": -32}, "measured": ["The measured magnetic order is antiferromagnetic, in a slightly monoclinic distortion of the tetragonal structure, at 2 K, by neutron diffraction, on a powder, for the crystal whose published structure has space group I4/m (Yan et al., arXiv:1312.0767, 2013).", "The measured Néel temperature is 108 K, from the heat capacity, for the crystal whose published structure has space group I4/m (quoted by Yan et al., arXiv:1312.0767, 2013).", "The measured Weiss temperature is −51 K, from a Curie–Weiss fit, for the crystal whose published structure has space group I4/m (quoted by Feng et al., arXiv:1612.05041, 2016).", "A real order can be non-collinear, or repeat over a longer distance than any of the few arrangements that are calculated."], "notes_on_the_results": {"notes": ["The states at the Fermi level are averaged over about 0.1 eV. Its bands overlap so little that this average may be what gives it most of them, so they and the Sommerfeld coefficient are only rough.", "The crystal's relaxation began in space group I4/m with 10 atoms in the primitive cell, and didn't keep that symmetry.", "Through its 12 O, Sr shares faces with 6 Sr, 4 Co and 4 Os, and corners with 12 Sr. Through its 6 O, Co shares faces with 8 Sr, and corners with 6 Os. Through its 6 O, Os shares faces with 8 Sr, and corners with 6 Co.", "The CoO in the mixture lies 4 meV per atom below its usual form, which is in space group Fm-3m (COD 1533087).", "No other structure of this formula was found to lie lower.", "Occupations of the d shells' natural orbitals, out of 1 for each spin, with U = 2.3 eV on Co: Co, majority 1.00 × 2, 0.99 × 2, 0.98 and minority 0.98, 0.94, 0.13, 0.12, 0.08.", "The electrons with a U may settle in several states, and this is the lowest that a search found in this cell. The orbitals with a U have less symmetry than the starting structure, and the atoms were free to follow.", "Any gap is under 0.05 eV, as the valence and conduction bands touch or nearly do. They are at most 0.03 eV apart.", "The crystal comes out as a metal with its U, which suits insulators: a U favours moments, and an order of charges or orbitals that would open a gap can be missed."]}, "run_times": {"relaxation_and_ground_state": ["r²SCAN+U single point (10 atoms, 4×4×4 k-mesh, spin-polarised): 18 s on 4 vCPUs (AMD EPYC).", "r²SCAN+U search for the lowest filling of the orbitals, 3 runs (spin-polarised, light settings): from 77 s (20 atoms, 12 k-points) to 2.9 min (10 atoms, 3×3×3 k-mesh) on 4 vCPUs, summing to 5.7 min.", "r²SCAN+U single point, 7 runs: from 13 s (20 atoms, 24 k-points, spin-polarised, light settings) to 29 s (10 atoms, 6×6×6 k-mesh, light settings) on 4 vCPUs, summing to 2.2 min.", "r²SCAN+U single point, 29 runs (spin-polarised): from 9 s (10 atoms, 6×6×6 k-mesh, light settings) to 2.5 min (20 atoms, 450 k-points) on 16 vCPUs (AMD EPYC), summing to 13 min.", "r²SCAN+U relaxation, 11 runs (spin-polarised): from 32 s (10 atoms, 7×7×7 k-mesh, 5 steps) to 3.1 min (20 atoms, 450 k-points, 9 steps) on 16 vCPUs (AMD EPYC), summing to 16 min.", "r²SCAN+U single point with band energies, 2 runs (20 atoms, 450 k-points, spin-polarised): 43 s (bands at 14 k-points) and 90 s (bands at 454 k-points) on 16 vCPUs (AMD EPYC).", "r²SCAN+U single point with density of states (20 atoms, 72 k-points, 576-point k-mesh for the density of states, spin-polarised): 75 s on 16 vCPUs (AMD EPYC).", "r²SCAN+U+SOC single point with density of states (20 atoms, 72 k-points, 576-point k-mesh for the density of states): 12 min on 16 vCPUs (AMD EPYC).", "r²SCAN+U+SOC single point with band energies, 2 runs (20 atoms, 72 k-points): 4.9 min (bands at 14 k-points) and 18 min (with a search for the band edges over many further k-points) on 16 vCPUs (AMD EPYC).", "Together these used 19 vCPU-hours."]}}